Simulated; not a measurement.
{"formula": "VRh3Pt2", "space_group": "Cmmm", "property": "relaxed structure and formation energy", "method": {"name": "r²SCAN", "program": "dft", "known_error": "On alloys and other crystals with few anions or none in our tests, it missed measured formation enthalpies by 0.05 eV per atom and volumes by 1.5% on average. Its competing phases and elements may have used any of our builds. Put on one zero, their energies agreed within 0.13 meV per atom in nine of ten, but about one magnetic run in fifty ended in another state."}, "notes": ["A learned potential took the relaxation's first steps, and DFT finished it. No distortion of lower symmetry was looked for, except any that an order of spins or orbitals brings, so the crystal may be unstable against one.", "The values with spin–orbit coupling rest on a further run, with no atom moved. All the others leave it out.", "The hull is built from a list of measured and predicted phases of these elements, in the same method. Most of those were relaxed by a learned potential and then loosely by DFT, which in a few left the potential's cell as it was.", "In our tests the cohesive energies of 22 transition metals missed by 0.4 eV per atom on average, and a compound carries its elements' errors in proportion.", "The states at the Fermi level are averaged over about 0.1 eV.", "A label such as Rh1 counts that element's sites, in the structure's order.", "The formation energy is relative to bcc V, fcc Rh and fcc Pt.", "Our list of phases has no other structure of this formula, so none was compared."], "values": {"formation_energy_eV_per_atom": -0.307, "energy_above_hull_meV_per_atom": 61, "cohesive_energy_eV_per_atom": 5.7, "band_gap_eV": 0.0, "states_at_fermi_level_per_eV_per_atom": 0.83, "unenhanced_sommerfeld_coefficient_mJ_per_K2_per_mol_of_atoms": 1.95, "density_g_per_cm3": 14.7, "volume_Å3_per_atom": 14.11, "magnetic_order": "none", "formation_energy_with_spin_orbit_eV_per_atom": -0.306, "band_gap_with_spin_orbit_eV": 0.0, "states_at_fermi_level_with_spin_orbit_per_eV_per_atom": 0.86, "dimensions_of_bonding": 3, "is_polar": false, "nearest_neighbours_Å": {"V–Rh": 2.59, "Rh–Pt": 2.64, "Pt–Pt": 2.69}, "neighbours": {"V": "8 Rh (2 at 2.59, 4 at 2.60 and 2 at 2.62 Å), 2 Pt at 2.66 Å and 2 V at 2.87 Å [cuboctahedron]", "Rh1": "2 V at 2.59 Å, 6 Pt (2 at 2.66, 2 at 2.75 and 2 at 2.76 Å) and 4 Rh at 2.77 Å [cuboctahedron]", "Rh2": "3 V (2 at 2.60 and 1 at 2.62 Å), 5 Pt at 2.64 to 2.86 Å and 4 Rh (2 at 2.65 and 2 at 2.77 Å) [cuboctahedron]", "Pt1": "8 Rh (4 at 2.64 and 4 at 2.66 Å) and 4 V at 2.66 Å [cuboctahedron]", "Pt2": "8 Rh (4 at 2.75 and 4 at 2.86 Å) and 4 Pt at 2.75 Å [cuboctahedron]", "Pt3": "4 Pt (2 at 2.69 and 2 at 2.75 Å) and 8 Rh (4 at 2.76 and 4 at 2.82 Å) [cuboctahedron]"}, "lowest_mixture_of_other_formulas": [{"formula": "VRh4Pt4", "space_group": "I4/mmm", "share_of_atoms": 0.6, "formation_energy_eV_per_atom": -0.308, "structure_is_from": "our own calculations"}, {"formula": "V2Rh5Pt", "space_group": "Amm2", "share_of_atoms": 0.373, "formation_energy_eV_per_atom": -0.453, "structure_is_from": "OQMD"}, {"formula": "VPt3", "space_group": "Pm-3m", "share_of_atoms": 0.027, "formation_energy_eV_per_atom": -0.524, "structure_is_from": "the Materials Project"}], "energy_above_that_mixture_meV_per_atom": 61}, "structure": {"cell": {"a": 3.865, "b": 11.582, "c": 7.568}, "sites": [["V", "4i", 0, 0.1582, 0], ["Rh", "4k", 0, 0, 0.2424], ["Rh", "8n", 0, 0.3283, 0.2287], ["Pt", "2b", 0.5, 0, 0], ["Pt", "2c", 0.5, 0, 0.5], ["Pt", "4j", 0, 0.1692, 0.5]], "relaxed_in": "r²SCAN", "before_relaxation": {"source": "a calculated one from the Alexandria database", "space_group": "Cmmm", "cell": {"a": 3.899, "b": 11.663, "c": 7.649}, "sites": [["V", "4i", 0, 0.1591, 0], ["Rh", "4k", 0, 0, 0.2428], ["Rh", "8n", 0, 0.3285, 0.2298], ["Pt", "2b", 0.5, 0, 0], ["Pt", "2c", 0.5, 0, 0.5], ["Pt", "4j", 0, 0.1691, 0.5]]}}, "notes_on_the_results": {"notes": ["No lower state came from starting with parallel or opposed spins."]}, "run_times": {"relaxation_and_ground_state": ["The learned potential PET-OMat, first guess at the structure, which DFT may not use (12 atoms): 8 s on 4 vCPUs (Intel Xeon).", "r²SCAN single point, 3 runs (12 atoms): from 21 s (320 k-points, light settings) to 22 s (300 k-points, light settings) on 4 vCPUs (Intel Xeon), summing to 65 s.", "r²SCAN single point, 19 runs: from 5 s (12 atoms, 540 k-points) to 67 s (12 atoms, 300 k-points, spin-polarised, light settings) on 16 vCPUs, summing to 6.2 min.", "r²SCAN relaxation (12 atoms, 240 k-points, 5 steps): 16 s on 16 vCPUs (Intel Xeon).", "r²SCAN single point with band energies (12 atoms, 300 k-points, bands at 204 k-points): 16 s on 16 vCPUs (Intel Xeon).", "r²SCAN single point with density of states (12 atoms, 108 k-points, 864-point k-mesh for the density of states): 16 s on 16 vCPUs (Intel Xeon).", "r²SCAN+SOC single point with density of states (12 atoms, 108 k-points, 864-point k-mesh for the density of states): 23 s on 16 vCPUs (AMD EPYC).", "Together these used 2.1 vCPU-hours."]}}